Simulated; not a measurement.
{"formula": "BaZnSnF6", "space_group": "P3", "property": "spontaneous polarisation and its reversal", "method": {"name": "r²SCAN, by the Berry phase along a path from a relaxed non-polar structure, at 0 K", "program": "The DFT code, with our own scripts for that structure, the path, the branch and the barrier", "known_error": "In our tests on 22 ferroelectric phases, the polarisation at 0 K was typically 28% from the one measured at finite temperature and usually too high, by half or more in all five with barriers under 5 meV per atom. At worst it was 6.6 times the measured one in SrBi₂Ta₂O₉ and 3.5 times in Sn₂P₂S₆, or 1.9 and 2.3 times other published values, which we took up only after seeing those misses. No measurement tests the barrier or the field."}, "notes": ["The polarisation by this route is the change from the reference, a non-polar structure halfway to the reversed crystal, on the one branch that the Berry phase follows over 7 points of a path from there to the crystal, which are interpolated and not relaxed. It is the charge that this route carries, and one that moves other atoms, or turns whole molecules, can give another size or the opposite sign.", "The reference was relaxed with its symmetry held, and is given with its own axes, origin and order of sites.", "The shifts of the crystal's sites run from the reference to the crystal, and are measured from the mean of the F atoms.", "The reference is the top of the path. Another route could be easier.", "The ideal field comes from the path's steepest slope of the energy against the polarisation, with the whole crystal turning over at once. Real crystals switch at far lower fields, by moving the walls between domains, if they don't break down first.", "Of five far references that were found, DFT was given only the one that a learned potential, PET-OMat, chose after relaxing each itself. No value here is the potential's.", "References were sought only in the crystal's primitive cell. An antipolar order that needs a larger cell wasn't tried, and could lie far lower, even below the crystal.", "Where a cation has a lone pair, as Pb, Bi and Sn can, r²SCAN can greatly overstate the polar distortion, as it did in PbTiO₃ and Sn₂P₂S₆.", "The values leave out spin–orbit coupling.", "The remaining notes are on the crystal's structure and ground state.", "The gap of a halide in r²SCAN is typically 25 to 35% too narrow, by our tests."], "caution": "Some of these results are doubtful; see the notes after them.", "structure": {"cell": {"a": 5.852, "c": 4.541}, "sites": [["Ba", "1a", 0, 0, 0], ["Zn", "1b", "1/3", "2/3", 0.3567], ["Sn", "1c", "2/3", "1/3", 0.4383], ["F", "3d", 0.1032, 0.7852, 0.5371], ["F", "3d", 0.4678, 0.0173, 0.1078]], "relaxed_in": "r²SCAN", "starting_structure": "a calculated one from the Alexandria database"}, "values": {"spontaneous_polarisation_μC_per_cm2": null, "switching_barrier_upper_bound_meV_per_atom": 135, "polar_well_depth_upper_bound_meV_per_atom": 85.8, "ideal_switching_field_upper_bound_MV_per_cm": 39.3, "polarisation_by_this_route_μC_per_cm2": 60.6, "its_components_along_the_axes_μC_per_cm2": {"c": -60.6}, "quanta_between_branches_μC_per_cm2": {"c": 54.0}, "shifts_along_the_polarisation_Å": {"Ba": 0.33, "Zn": 0.98, "Sn": 0.61, "F1": 0.16, "F2": -0.16}, "reference_band_gap_eV": 3.55, "reference_energy_above_the_crystal_meV_per_atom": 135, "reference_structure": {"space_group": "P-6", "cell": {"a": 6.129, "c": 3.988}, "sites": [["Ba", "1a", 0, 0, 0], ["Zn", "1d", "1/3", "2/3", 0.5], ["Sn", "1f", "2/3", "1/3", 0.5], ["F", "3j", 0.4437, 0.0289, 0], ["F", "3k", 0.0796, 0.7571, 0.5]]}}, "ground_state": {"method": "r²SCAN", "program": "dft", "energy_above_hull_meV_per_atom": 49, "magnetic_order": "none"}, "notes_on_the_results": {"notes": ["The polarisation is given as this route's and not as the crystal's, since another route gives a different one, and might be the easier if the paths were relaxed.", "The path has a gap at every point that was calculated.", "Another reference, in space group P-6m2, lies 168 meV per atom above the crystal. Its unrelaxed path's barrier is 168 meV per atom. It gives the same polarisation.", "The search went on to far references, which take a large shear, or a shift of over 1.2 Å for some atom or 0.56 Å as a root mean square. Their paths' values are printed only for comparison, since a real crystal may well not switch by so long a route.", "A far one, in space group P312, lies 85.8 meV per atom above the crystal, which is lower than any near one, and so sets the depth of the polar well. Its unrelaxed path's barrier is 85.8 meV per atom, and it carries 20.5 μC/cm²."]}, "run_times": {"this_property": ["r²SCAN relaxation, 7 runs (9 atoms): from 9 s (96 k-points, 2 steps) to 16 s (80 k-points, 8 steps) on 4 vCPUs (AMD EPYC), summing to 83 s.", "r²SCAN relaxation (9 atoms, 360 k-points, 2 steps): 6 s on 16 vCPUs (AMD EPYC).", "r²SCAN single point with band energies, 7 runs (9 atoms): from 8 s (80 k-points, bands at 12 k-points) to 14 s (80 k-points, bands at 68 k-points) on 4 vCPUs (AMD EPYC), summing to 81 s.", "r²SCAN single point with Berry-phase polarisation, 23 runs (9 atoms): from 8 s to 12 s (both of those: 150 k-points) on 4 vCPUs (AMD EPYC), summing to 3.8 min.", "The learned potential PET-OMat, screening of polarisation-switching paths (9 atoms, 5 paths): 28 s on 4 vCPUs (AMD EPYC).", "r²SCAN single point (9 atoms, 7×7×7 k-mesh): 11 s on 4 vCPUs (AMD EPYC).", "Together these used 30 vCPU-minutes."]}}